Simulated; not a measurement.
{"formula": "InAl3P4", "space_group": "P-43m", "property": "point defect", "of": {"defect": "In vacancy"}, "method": {"name": "HSE06 supercell at one k-point, with the atoms relaxed from where r²SCAN left them after a search in PBEsol, and corrected for its size, with r²SCAN's changes of energy in a larger supercell of 96 atoms", "program": "VASP 6.6.1, with our DFT code for the band gap and the permittivities, and pydefect 0.10.1 for the correction", "known_error": "This sort of defect wasn't checked systematically, but donors' levels deeper than 0.1 eV were 0.3 eV from measured ones on average, and anion vacancies' 0.5 eV; it binds localised holes less deeply than our study in r²SCAN, by up to 2 eV in the widest gaps; those tests had no larger supercell and no relaxation in the hybrid."}, "notes": ["At a charge of −1 or above, the vacancy's holes can bond the anions around it in many ways. So further starting structures brought those anions together, or moved one towards the empty site. The most promising new structures, if any, were also relaxed in r²SCAN, and count where it finds them clearly lower. A still lower one isn't ruled out.", "The remaining notes are on the crystal's structure and ground state.", "The gap in r²SCAN is typically 20 to 30% too narrow, by our tests."], "caution": "Some of these results are doubtful; see the notes after them.", "values": {"host_band_gap_eV": 2.41, "stable_charges": [3, 1, -1, -2, -3], "transition_levels": [{"charges": "+3/+1", "above_valence_band_eV": 0.97, "below_conduction_band_eV": 1.44}, {"charges": "+1/-1", "above_valence_band_eV": 1.06, "below_conduction_band_eV": 1.35}, {"charges": "-1/-2", "above_valence_band_eV": 1.32, "below_conduction_band_eV": 1.09}, {"charges": "-2/-3", "above_valence_band_eV": 1.74, "below_conduction_band_eV": 0.67}], "capture_of_a_carrier": {"charge_before": -2, "captures": "hole", "zero_phonon_line_eV": 1.32, "relaxation_energy_eV": 0.28, "mean_phonon_energy_meV": 32, "huang_rhys_factor": 8.7, "classical_barrier_to_nonradiative_capture_eV": 0.99, "emission_peak_if_radiative_eV": 1.05, "emission_width_at_300_K_eV": 0.3}}, "structure": {"cell": {"a": 5.58}, "sites": [["In", "1a", 0, 0, 0], ["Al", "3c", 0, 0.5, 0.5], ["P", "4e", 0.261, 0.261, 0.261]], "relaxed_in": "r²SCAN", "starting_structure": "an ordered model of a disordered alloy, made by putting other elements into a structure from the Materials Project or the Crystallography Open Database and relaxing it with the learned potential PET-OMat"}, "ground_state": {"method": "r²SCAN", "program": "our DFT code", "energy_above_hull_meV_per_atom": 12, "magnetic_order": "none"}, "notes_on_the_results": {"notes": ["Charges from +3 to −3 were calculated, in a supercell of 48 atoms whose images lie 9.7 Å apart. There, at one mean-value k-point, away from Γ, VASP relaxed 42 defect structures with PBEsol, and then, with r²SCAN, the best at each charge that the defect held. A relaxation stops, often at its first step in the second functional, once it is predicted to gain under 4 meV more in the first or 8 meV in the second, and that gain is counted. One that runs out of steps may have up to 50 meV left. The size correction (after Kumagai and Oba) uses a static permittivity of 10.2.", "VASP then relaxed the perfect cell and eight of the defect's structures in HSE06, on the same lattice. The perfect cell's atoms moved by up to 0.01 Å, which gained 0.00 eV, and the defect's structures were given the same moves beforehand. The valence-band top is the perfect cell's highest level, moved by r²SCAN's step from its k-point to the true top, and the gap of 2.4 eV is HSE06's by our DFT code.", "With r²SCAN, VASP also relaxed the states that are stable or nearly so in a larger supercell, of 96 atoms whose images lie 13.7 Å apart, and corrected them likewise. That changed their energies by +0.14 eV at +3, −0.01 eV at +2, −0.17 eV at +1, −0.05 eV at 0, −0.11 eV at −1, −0.08 eV at −2 and −0.06 eV at −3. HSE06 wasn't run in that cell, and its energies at those charges are given the same changes.", "As the Fermi level rises through the gap, the defect's charge goes from +3 to +1, then −1, then −2, then −3. (+3/+1) lies 0.97 eV above the valence-band top and 1.44 eV below the conduction-band bottom. It takes more than one electron at once (negative U), and there the charge +2 lies 0.10 eV higher. (+1/−1) lies 1.06 eV above the valence-band top and 1.35 eV below the conduction-band bottom. It takes more than one electron at once (negative U), and there the charge 0 lies 0.16 eV higher. (−1/−2) lies 1.32 eV above the valence-band top and 1.09 eV below the conduction-band bottom. (−2/−3) lies 1.74 eV above the valence-band top and 0.67 eV below the conduction-band bottom.", "Counting from the valence-band top, the study from r²SCAN's energies, in the same gap, has (+3/0) at 0.90 eV; (0/−1) at 0.96 eV; (−1/−2) unsettled at 1.35 eV; (−2/−3) at 1.83 eV. That study's energy at a charge of −2 isn't plain r²SCAN's, whose self-interaction tends to spread a carrier. The trapped hole's energy is taken from its orbital, as calculated in the same structure without that carrier.", "At a charge of −3, its 4 nearest P (at first 2.52 Å away) move about 0.25 Å inwards. At a charge of −2, with one unpaired electron and 70% of the atoms' spin on one P, its 4 nearest P (at first 2.52 Å away) move by up to 0.1 Å outwards and 0.3 Å inwards. At a charge of −1, with two unpaired electrons and 68% of the atoms' spin on two P, its 4 nearest P (at first 2.52 Å away) move by up to 0.3 Å inwards. At a charge of +1, one P atom nearby moves 2.5 Å, into the empty site, and then has 3 P at 2.27 Å. At a charge of +3, one P atom nearby moves 2.5 Å, into the empty site, and then has 3 P at 2.26 Å.", "The defect's own relaxation in HSE06 gained 0.01 eV at +3, 0.02 eV at +2, 0.01 eV at +1, 0.00 eV at 0, 0.06 eV at −1, 0.10 eV at −2 and 0.01 eV at −3. With self-interaction taken out, the study in r²SCAN traps a hole 1.83 eV from the valence-band top, at a charge of −2. Methods can differ by half an eV or more on such a carrier, even on one structure.", "At a charge of −2 the defect can capture a hole from the valence-band top, which frees 1.32 eV. The atoms then move, by 4.0 amu^½ Å in mass-weighted distance, and give 0.28 eV to phonons, so the emission peaks at 1.05 eV. By the forces that set off that motion, the phonons' mean energy is 32 meV, and so the Huang–Rhys factor is 8.7. That makes the band 0.22 eV wide at half its height in the cold, and 0.30 eV at 300 K. The two states' parabolas cross 0.99 eV up, which is the classical barrier to capture without light. Any error in HSE06's gap passes into these energies. Stiff modes rule the phonons' mean energy, so the Huang–Rhys factor is a lower bound. In our one test, HSE06 put the emission of C in GaN 0.6 eV too low.", "Each charge's spin was chosen at a k-point that splits degenerate levels, and in PBEsol unless another came close there, so a higher one may be the true one. At a charge of +1 and +3 it has in effect become P on In's site beside a vacancy of P. No barrier to that change was calculated, so a plain vacancy may persist, with other levels. Only the nearest neighbours are listed, so longer bonds may be left out.", "HSE06 often makes so wide a gap too narrow, by a few tenths of an eV or, in the widest, by over 2 eV, so levels may lie further from one edge or both than is given, and one just inside the true gap may be missed."]}, "run_times": {"this_property": ["Our DFT code, r²SCAN single point (8 atoms, 54 k-points): 6 s on 4 vCPUs (AMD EPYC).", "Our DFT code, HSE06 single point (8 atoms, 54 k-points): 10 s on 16 vCPUs (AMD EPYC).", "Our DFT code, r²SCAN single point with band energies (8 atoms, 108 k-points, bands at 4 k-points): 5 s on 4 vCPUs (AMD EPYC).", "Our DFT code, r²SCAN DFPT Γ-point phonons, permittivity and Born charges with their ground state (8 atoms, 5×5×5 k-mesh, further k-points of its own for the field's response): 13 s on 16 vCPUs (AMD EPYC).", "pydefect, finite-size charge corrections, 64 runs: 1 to 3 s each on 4 vCPUs, summing to 2.5 min.", "Its runs, timed or not, include those on the perfect crystal, and the semilocal search for the defect's structures."]}}